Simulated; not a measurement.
{"formula": "Ca5Ta4O15", "space_group": "P-3c1", "property": "Seebeck coefficient against doping and temperature", "of": {"carriers": "electrons"}, "method": {"name": "Boltzmann equation at a constant relaxation time, on r²SCAN's bands with spin–orbit coupling", "program": "The DFT code and BoltzTraP2 26.3.1", "known_error": "In our only tests with gaps over 1 eV in r²SCAN, on three oxides and TiCoSb, whose gaps reach 2.2 eV, it fell short of all 14 measured coefficients, typically by a third. Our checks add no k-points between the lines that a note describes, so a value can occasionally be off by several times what they show, above all where many bands cross near an edge, as in a supercell."}, "notes": ["Each mass is that of one parabolic band with as many electrons and the same conductivity or Seebeck coefficient.", "While one sign of carrier conducts, the coefficient depends on how the relaxation time changes with energy, and not on its length. The second set of values has scattering in proportion to the density of states, which in doped crystals missed measurements by more, nearly always falling short, and sometimes had the wrong sign.", "Doping only moves the Fermi level in the static crystal's bands, which is crude at 10²¹ per cm³. Phonon drag and polarons are left out, and whether the crystal can be so doped or so heated isn't calculated.", "The remaining notes are on the crystal's structure and ground state.", "In a wide-gap oxide of Ti, V, Nb, Ta, Mo or W, the gap in r²SCAN is typically 0 to 15% below the measured edge of absorption, by our tests."], "caution": "Some of these results are doubtful; see the notes after them.", "structure": {"cell": {"a": 5.506, "c": 22.698}, "sites": [["Ca", "2a", 0, 0, 0.25], ["Ca", "4d", "1/3", "2/3", 0.0194], ["Ca", "4d", "1/3", "2/3", 0.3671], ["Ta", "4c", 0, 0, 0.0927], ["Ta", "4d", "1/3", "2/3", 0.198], ["O", "6f", 0.4251, 0, 0.25], ["O", "12g", 0.0657, 0.3339, 0.444], ["O", "12g", 0.0823, 0.3248, 0.6549]], "relaxed_in": "r²SCAN", "starting_structure": "a guess, made by putting other elements into another crystal's structure, and relaxing or resizing it with learned potentials"}, "values": {"net_doping_per_cm3": [1e+18, 1e+19, 1e+20, 1e+21], "seebeck_coefficient_microvolt_per_K": {"300 K": [-557, -360, -175, -105], "600 K": [-692, -495, -305, -158], "900 K": [-763, -565, -370, -189]}, "seebeck_coefficient_with_scattering_by_density_of_states_microvolt_per_K": {"300 K": [-503, -307, -124, -1], "600 K": [-604, -406, -214, -78], "900 K": [-682, -484, -290, -136]}, "seebeck_coefficient_by_axis_microvolt_per_K": {"a": {"300 K": [-560, -362, -176, -105], "600 K": [-693, -496, -305, -158], "900 K": [-764, -566, -370, -189]}, "c": {"300 K": [null, null, null, null], "600 K": [null, null, null, null], "900 K": [null, null, null, null]}}, "conductivity_over_relaxation_time_1e18_per_ohm_m_s": {"300 K": [0.015, 0.15, 1.4, 9.3], "600 K": [0.011, 0.11, 1.1, 9.0], "900 K": [0.0094, 0.094, 0.93, 8.4]}, "conductivity_over_relaxation_time_by_axis_1e18_per_ohm_m_s": {"a": {"300 K": [0.022, 0.22, 2.1, 14], "600 K": [0.017, 0.17, 1.6, 13], "900 K": [0.014, 0.14, 1.4, 13]}, "c": {"300 K": [null, null, null, null], "600 K": [null, null, null, null], "900 K": [null, null, null, null]}}, "fermi_level_above_the_conduction_band_bottom_eV": {"300 K": [-0.11, -0.04, 0.03, 0.15], "600 K": [-0.28, -0.16, -0.04, 0.12], "900 K": [-0.49, -0.31, -0.12, 0.08]}, "conductivity_mass_in_electron_masses": {"300 K": [1.8, 1.9, 2.0, 3.0], "600 K": [2.5, 2.5, 2.6, 3.1], "900 K": [3.0, 3.0, 3.0, 3.4]}, "seebeck_mass_in_electron_masses": {"300 K": [1.6, 1.6, 1.7, 3.8], "600 K": [2.3, 2.3, 2.5, 3.3], "900 K": [2.7, 2.7, 2.7, 2.9]}, "highest_power_factor_over_relaxation_time_1e10_W_per_m_K2_s": {"300 K": 10, "600 K": 22, "900 K": 30}, "doping_at_that_power_factor_per_cm3": {"300 K": 1e+21, "600 K": 1e+21, "900 K": 1e+21}, "seebeck_coefficient_at_that_power_factor_microvolt_per_K": {"300 K": -105, "600 K": -158, "900 K": -189}, "gap_of_these_bands_eV": 4.14}, "ground_state": {"method": "r²SCAN", "program": "dft", "energy_above_hull_meV_per_atom": 3, "magnetic_order": "none"}, "notes_on_the_results": {"notes": ["The bands have a gap of 4.14 eV, against a gap of 4.22 eV without spin–orbit coupling.", "The sums count the calculated bands' states within 1.2 eV of the band edges, with BoltzTraP2's limit on the Fermi function's argument (fd._FD_XMAX) set to 60. For the second set, our script finds the mean squared velocity at each energy in bins of 0.005 meV, on up to eight randomly shifted k-meshes.", "BoltzTraP2 interpolated the bands from 116 k-points that symmetry leaves distinct, and misses further points near the edges by about 5 meV. The crystal's lattice planes lie up to 22.7 Å apart, so each k-point near a band edge was put on a line of 16 across the zone, at right angles to those planes. As a check, the sums were repeated with lines of half as many, and with a Fourier series that is smoother from one line to the next, each time with other random shifts. That changes the given tables of Seebeck coefficients and conductivities by 5% or less, with a coefficient's size taken as at least 86 μV/K and at most 500. Any that it changes by over 5%, or doesn't give, is null, as is an axis's coefficient wherever its conductivity is. So is any mass or power factor that rests on one, or itself changes by over 10%, or whose best doping isn't settled.", "The values without an axis are for grains of all orientations side by side. It can conduct under 5% as well along c as it does at best, so the coefficient there is of little use.", "The highest power factor is sought among the dopings of 10¹⁷ to 10²¹ per cm³ that give the coefficient the carriers' own sign, and leave the Fermi level within 0.5 eV of the gap. At 300, 600 and 900 K it is still rising at one of those limits.", "The remaining notes are on the crystal's structure and ground state.", "Learned potentials relaxed some other structures of this formula and put them higher, and DFT didn't calculate them, so one may still be lower."]}, "run_times": {"this_property": ["r²SCAN+SOC single point with band energies, 2 runs (48 atoms, 16 k-points): 70 s (bands at 45 k-points) and 89 s (bands at 16 k-points) on 16 vCPUs.", "r²SCAN+SOC single point with band energies (48 atoms, 16 k-points, bands at 101 k-points): 12 min on 16 vCPUs (Intel Xeon).", "BoltzTraP2, band interpolation and Boltzmann transport, 3 runs (48 atoms, 46 bands): from 41 s (60 irreducible k-points) to 2.2 min (116 irreducible k-points) on 4 vCPUs (AMD EPYC), summing to 4.7 min.", "Together these used 4.3 vCPU-hours."]}}